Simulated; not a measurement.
{"formula": "HfZrCSe", "space_group": "P-3m1", "property": "optical response and colour of a metal", "method": {"name": "r²SCAN", "program": "dft", "known_error": "In our tests on 21 metals, its reflectance near 633 nm missed the measured one by 4 percentage points in the median, but by 19 to 28 in copper, TiN and AuAl₂, and in an earlier test by 38 in VN."}, "notes": ["The spectrum is that of independent particles, without local fields or spin–orbit coupling. The free electrons' damping isn't calculated, but taken as 0.1 eV. The transitions between bands are smeared by 0.1 eV, and their lifetimes, which would smooth peaks and dips, are left out.", "A reflectance is a flat surface's at normal incidence, and the colour is that of its mirror reflection in daylight. They and ε are means over polarisations. The film is free-standing and has that mean ε, and the sunlight is AM1.5G. The sphere is far smaller than the wavelength, and a value for a range is a mean over photon energy.", "The lowest plasmon is taken as the first energy at which ε₁ rises through zero with an ε₂ under 2, or under 5 if that zero is sharp. The strongest peak of energy loss can lie far higher. Over 8 eV ε₁ often grazes zero, so the plasmon can be many eV wide, and another zero could have counted. Its energy hasn't been tested against measurement."], "structure": {"cell": {"a": 3.458, "c": 12.493}, "sites": [["Hf", "2d", "1/3", "2/3", 0.094], ["Zr", "2d", "1/3", "2/3", 0.4039], ["C", "1a", 0, 0, 0], ["C", "1b", 0, 0, 0.5], ["Se", "2d", "1/3", "2/3", 0.7537]], "relaxed_in": "r²SCAN", "starting_structure": "a calculated one from the Open Quantum Materials Database"}, "values": {"unscreened_plasma_energy_of_free_electrons_eV": 3.07, "least_unscreened_plasma_energy_over_polarisations_eV": 2.38, "polarisation_of_plasmon_and_onset": "across c", "lowest_plasmon_eV": 19.93, "interband_onset_eV": null, "reflectance_percent": {"450 nm": 36, "550 nm": 44, "633 nm": 51, "650 nm": 53}, "permittivity_at_633_nm": {"ε1": -1.8, "ε2": 12}, "interband_ε2": {"0.5 eV": 39, "0.75 eV": 32, "1 eV": 32, "1.25 eV": 28, "1.5 eV": 23, "2 eV": 12, "3 eV": 7.7, "5 eV": 10}, "plasmonic_quality_−ε1/ε2_at_633_nm": 0.15, "colour_CIELAB": {"L*": 73, "a*": 3, "b*": 10, "C*": 11}, "sunlight_absorbed_by_an_opaque_piece_percent": 49, "daylight_through_a_10_nm_film_percent": 42, "width_of_hyperbolic_range_eV": 0.0, "absorption_of_a_small_sphere_in_water_um2_per_um3": {"400 to 700 nm": 21, "700 to 1350 nm": 5.5}, "mean_interband_ε2_from_800_to_2500_nm": 30}, "ground_state": {"method": "r²SCAN", "program": "dft", "energy_above_hull_meV_per_atom": 1, "magnetic_order": "none"}, "notes_on_the_results": {"notes": ["The free electrons' plasma energy is 3.07 eV (3.4 across c and 2.4 along c). The plasmon is given for light polarised across c, where the crystal conducts best. That polarisation's ε₁ first rises through zero at 0.76 eV, but with an ε₂ of 38 that is too damped to count as a plasmon. The lowest zero that is sharp, or has little loss, is the plasmon at 19.93 eV.", "Up to 8 eV, the mean ε₂ of the transitions between bands has a local peak of 11 at 5.2 eV. For light polarised across c, the ε₂ of the transitions between bands is already over 1 at 0.3 eV, the lowest energy that is looked at, so no onset is given. A clear window, in which it stays under 1 just above the plasmon, is looked for only where the plasmon lies under 5 eV.", "At 633 nm, by axis, ε is −5.6 + 12i across c and 5.9 + 12i along c. Depending on the polarisation, it reflects 57% across c and 40% along c, a contrast of 17 points.", "Between 0.5 and 5 eV, a small sphere of it in water absorbs with its most prominent peak at 2.80 eV, where its cross-section for each volume is 26 μm² per μm³ and ε is 0.41 + 6.5i for the polarisation that absorbs most. By 5 eV that cross-section has risen further, to 32. The sphere's plasmon needs ε₁ near −3.5 and a small ε₂.", "From 1.11 eV to 2.71 eV, ε₁ is negative for one polarisation and positive for another, and that is the widest of several such stretches. But to count as hyperbolic it has to be larger in size than ε₂ in both, and no such range is 0.05 eV wide. Within that stretch it comes nearest at 1.94 eV, where ε is −6.0 + 12i across c and 6.0 + 12i along c."]}, "run_times": {"this_property": ["r²SCAN single point with independent-particle optics (8 atoms, 676 k-points, 119 bands, k·p interpolation between the k-points): 78 s on 4 vCPUs (AMD EPYC)."]}}